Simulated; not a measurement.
{"subject": "Segregation of Sb to the coincidence interface of Cu(111) with bcc Ta(110)", "series": ["Guests at the coincidence interface of Cu(111) with bcc Ta(110), in which the guest changes", "Sb at the interfaces of Cu (fcc), in which the other material or the faces that meet changes"], "method": "Plane-wave PAW r²SCAN, at a cutoff of 450 eV, with no spin–orbit coupling, zero-point energy or entropy. The periodic cell has 138 sites and one guest for every 0.78 nm² of the interface, 8.8 Å from its images. Its size is fixed, and its second interface, whose atoms are held, is 14.7 Å away across the Cu. The learned potential PET-MAD proposed forms at the interface from 43 starts. r²SCAN relaxed 7 of those forms, mostly the likeliest to be lowest. The perfect crystal, in a cell of 108 sites, was searched likewise. The starts had the guest both on sites and in holes, and an atom that it replaces goes to the perfect crystal. A guest beside a vacancy wasn't tried, and a large one may lie lower there. Nor was it tried on the sites of the Ta or inside that, where it may lie lower. Relaxations ran to 0.015 eV/Å, looser than the program's default, on 5 k-points with a Gaussian smearing of 0.25 eV. Each energy is a single point on 31 k-points, at a smearing of 0.15 eV, with a search for lower electronic states, extrapolated to no smearing. In those the program solves a few k-points and interpolates to the rest, which isn't its default, and the search's trials take a coarser mesh. The other cells' meshes are about as dense. The other methods are such single points on r²SCAN's lowest structures, scaled to their own volume of Cu: PBEsol (360 eV, lengths × 0.9964) and RPBE (360 eV, lengths × 1.0269). Neighbours are an element's atoms up to 1.25 times as far as its nearest. A segregation energy is a form's energy less that of the guest's lowest form in the perfect crystal, so a negative one means that the interface binds it. Whether the guest would dissolve or precipitate isn't tested.", "known_errors": "In our tests on 6 cases at interfaces, twice the area moved the lowest segregation energy by 0.04 eV on average (8% of the mean size, and at most 0.11 eV), and the change in the work of separation by 0.07 eV on average (8% of the mean size, and at most 0.18 eV). Harder searches on other potentials found a form over 0.05 eV lower, in the bulk or at the interface, in none of 20 random cases, and on the faces in 4 of 20. None of those tests had a compound wire or SiO2. ", "lab_check": "Too few measurements could be compared to pass or fail our segregation energies at interfaces. Against the only one, a loosely measured enthalpy at Al's interface with Al₂O₃, r²SCAN bound the guest too weakly, by 57% of the measured size.", "clean_interface": {"method": "r²SCAN", "surface_cells_of_wire_and_partner": [14, 10], "angle_between_their_shortest_lattice_vectors_deg": 10.2, "wire_strain_percent": 0, "partner_principal_strains_percent": [3.1, -2.7], "wire_thickness_A": 14.7, "partner_thickness_A": 9.2, "wire_atoms_in_a_full_layer": 14, "wire_atoms_added_at_the_interface": 0, "wires_outer_layers": [{"atoms": 14, "spacing_from_the_partners_first_layer_A": 2.31}], "pairs_across_the_interface": {"Cu-Ta": {"shortest_A": 2.53, "within_3.62_A": {"pairs_per_nm2": 58.1, "mean_A": 2.99}}}, "work_of_separation_J_m2": 3.49, "work_of_parting_one_layer_within_the_wire_J_m2": 3.08, "found_by": "learned potentials' searches over translations and the number of the wire's atoms, with the lowest forms relaxed in r²SCAN. The orientation and termination were chosen, and the interface was kept sharp."}, "in_the_perfect_crystal": [{"form": "in place of Cu", "r²SCAN": {"site_without_the_guest": {"neighbours": "12 Cu at a mean 2.53 Å", "Voronoi_volume_A3": 11.4}, "guest_to_neighbours_A": {"Cu": [2.62, 2.62, 2.62, 2.62, 2.62, 2.62, 2.62, 2.62, 2.62, 2.62, 2.62, 2.62]}, "guest_Voronoi_volume_A3": 12.7, "largest_move_of_the_host_A": 0.09, "guest_Bader_charge_e": 0.09}}], "at_the_interface": [{"form": "in place of Cu, 1.0 Å from the plane (the roomiest site)", "such_places_per_nm2": 1.29, "r²SCAN": {"site_without_the_guest": {"neighbours": "9 Cu at a mean 2.60 Å and 4 Ta at a mean 2.98 Å", "Voronoi_volume_A3": 13.2}, "guest_to_neighbours_A": {"Cu": [2.57, 2.57, 2.62, 2.64, 2.67, 2.72, 2.76, 2.77, 2.85], "Ta": [2.76, 3.01, 3.11, 3.23]}, "guest_Voronoi_volume_A3": 14.5, "largest_move_of_the_host_A": 0.18, "guest_Bader_charge_e": -0.29, "segregation_energy_eV": -0.64}}, {"form": "in place of Cu, 1.0 Å from the plane", "such_places_per_nm2": 1.29, "r²SCAN": {"site_without_the_guest": {"neighbours": "9 Cu at a mean 2.60 Å and 4 Ta at a mean 2.97 Å", "Voronoi_volume_A3": 13.2}, "guest_to_neighbours_A": {"Cu": [2.57, 2.59, 2.6, 2.62, 2.66, 2.72, 2.76, 2.8, 2.87], "Ta": [2.75, 3.0, 3.11, 3.24]}, "guest_Voronoi_volume_A3": 14.5, "largest_move_of_the_host_A": 0.15, "guest_Bader_charge_e": -0.29, "segregation_energy_eV": -0.63}}, {"form": "in place of Cu, 1.0 Å from the plane", "such_places_per_nm2": 1.29, "r²SCAN": {"site_without_the_guest": {"neighbours": "9 Cu at a mean 2.58 Å and 3 Ta at a mean 2.84 Å", "Voronoi_volume_A3": 13.0}, "guest_to_neighbours_A": {"Cu": [2.57, 2.58, 2.61, 2.63, 2.63, 2.72, 2.74, 2.82, 2.88], "Ta": [2.78, 2.98, 3.02, 3.4]}, "guest_Voronoi_volume_A3": 14.4, "largest_move_of_the_host_A": 0.26, "guest_Bader_charge_e": -0.29, "segregation_energy_eV": -0.61}}, {"form": "in place of Cu, 1.0 Å from the plane", "such_places_per_nm2": 1.29, "r²SCAN": {"site_without_the_guest": {"neighbours": "9 Cu at a mean 2.58 Å and 3 Ta at a mean 2.84 Å", "Voronoi_volume_A3": 12.9}, "guest_to_neighbours_A": {"Cu": [2.57, 2.58, 2.6, 2.61, 2.61, 2.69, 2.77, 2.81, 2.87], "Ta": [2.78, 2.97, 3.03, 3.42]}, "guest_Voronoi_volume_A3": 14.4, "largest_move_of_the_host_A": 0.24, "guest_Bader_charge_e": -0.29, "segregation_energy_eV": -0.61}}, {"form": "in place of Cu, 1.1 Å from the plane", "such_places_per_nm2": 1.29, "r²SCAN": {"site_without_the_guest": {"neighbours": "9 Cu at a mean 2.56 Å and 3 Ta at a mean 2.91 Å", "Voronoi_volume_A3": 13.0}, "guest_to_neighbours_A": {"Cu": [2.55, 2.59, 2.63, 2.66, 2.67, 2.68, 2.72, 2.8, 2.81], "Ta": [2.75, 3.03, 3.08, 3.32]}, "guest_Voronoi_volume_A3": 14.5, "largest_move_of_the_host_A": 0.39, "guest_Bader_charge_e": -0.28, "segregation_energy_eV": -0.52}}, {"form": "in place of Cu, 1.1 Å from the plane", "such_places_per_nm2": 1.29, "r²SCAN": {"site_without_the_guest": {"neighbours": "9 Cu at a mean 2.57 Å and 3 Ta at a mean 2.89 Å", "Voronoi_volume_A3": 13.1}, "guest_to_neighbours_A": {"Cu": [2.57, 2.59, 2.61, 2.64, 2.67, 2.68, 2.74, 2.81, 2.84], "Ta": [2.74, 3.03, 3.09, 3.33]}, "guest_Voronoi_volume_A3": 14.6, "largest_move_of_the_host_A": 0.36, "guest_Bader_charge_e": -0.28, "segregation_energy_eV": -0.52}}, {"form": "in place of Cu, 3.4 Å from the plane (the tightest site)", "such_places_per_nm2": 1.29, "r²SCAN": {"site_without_the_guest": {"neighbours": "12 Cu at a mean 2.52 Å", "Voronoi_volume_A3": 11.2}, "guest_to_neighbours_A": {"Cu": [2.58, 2.58, 2.59, 2.59, 2.59, 2.6, 2.61, 2.62, 2.62, 2.63, 2.64, 2.68]}, "guest_Voronoi_volume_A3": 12.6, "largest_move_of_the_host_A": 0.27, "guest_Bader_charge_e": 0.08, "segregation_energy_eV": 0.12}}], "lowest_form": {"segregation_energy_eV": {"r²SCAN": -0.64, "PBEsol": -0.57, "RPBE": -0.62}, "agreement": "The methods agree on the sign. In r²SCAN, PBEsol and RPBE the interface binds the guest. They span 0.07 eV, or 11% of the largest."}, "cohesion": {"method": "The cell is parted between its two materials by 13 Å of vacuum, with a dipole correction, and relaxed. The change in the work of separation is the guest's energy on the faces less that in its lowest form at the interface (Rice and Wang's measure), so a positive one strengthens it and a negative one embrittles it. This is ideal brittle parting, with no plasticity, and it matters only as far as the guest gathers there. r²SCAN relaxed 3 of the potential's forms on the faces. The two materials stay joined at the cell's second interface.", "lab_check": "This sort missed its lab check, of the sign of a guest's effect on adhesion. With the guest in the lowest form that counted on either face, r²SCAN (in some cases r²SCAN+rVV10) had the right sign in 12 of 13 cases where it lowers a measured adhesion, and in 6 of 11 where it raises one (3 of 11 before we found values on oxides' faces unsound, and stopped counting them). With the guest kept on the wire's face those were 9 of 13 and 9 of 11. Most of the measurements are loose, and a bare face can be far more reactive than a real one.", "doubts": ["Some of these results are doubtful; see the notes after them."], "with_the_guest_on_the_face_of_the_wire": {"form": "in place of Cu, 0.7 Å beyond the outermost plane of the face of Cu", "r²SCAN": {"site_without_the_guest": {"neighbours": "9 Cu at a mean 2.52 Å"}, "guest_off_that_site_A": 0.66, "guest_to_neighbours_A": {"Cu": [2.65, 2.65, 2.65, 2.65, 2.65, 2.65, 3.03, 3.04, 3.04]}, "largest_move_of_the_host_A": 0.08, "guest_Bader_charge_e": -0.06, "change_in_work_function_eV": -0.13, "segregation_energy_eV": -1.92}, "change_in_work_of_separation_eV_per_guest": {"r²SCAN": -1.28, "PBEsol": -1.2, "RPBE": -0.88}, "at_this_coverage": {"r²SCAN": {"J_m2": -0.26, "percent_of_the_clean_work": -7.6}}, "agreement": "The methods agree on the sign. In r²SCAN, PBEsol and RPBE it lowers the work of this parting, which isn't the easiest. They span 0.40 eV, or 31% of the largest."}, "with_the_guest_on_the_face_of_the_other_material": {"form": "added, 2.2 Å beyond the outermost plane of the face of Ta", "r²SCAN": {"guest_to_neighbours_A": {"Ta": [2.77, 2.77, 3.09, 3.09]}, "largest_move_of_the_host_A": 0.11, "guest_Bader_charge_e": -0.72, "change_in_work_function_eV": 0.11, "segregation_energy_eV": -2.62}, "change_in_work_of_separation_eV_per_guest": {"r²SCAN": -1.99}, "at_this_coverage": {"r²SCAN": {"J_m2": -0.41, "percent_of_the_clean_work": -11.8}}}, "notes_on_the_results": {"doubts": ["The clean Cu parts more easily within itself, so this isn't where the joint would break, and its own atoms may also gain by staying on the other face."]}}, "structure": {"about": "The lowest form at the interface, relaxed in r²SCAN, in Å, from the guest outwards. The interface is normal to z.", "cell": [[7.585, 4.379, 0.0], [-2.528, 8.758, 0.0], [0.913, 1.747, 23.986]], "atoms": "Sb 0.00 0.00 0.00; Cu -2.55 0.26 -0.17; Cu -1.27 -2.24 0.02; Cu 0.16 -1.38 -2.22; Cu 1.30 2.30 -0.05; Cu 1.72 -2.05 0.01; Cu -1.13 0.87 -2.32; Cu -1.18 2.46 -0.38; Ta 1.46 0.36 2.32; Cu 1.44 0.84 -2.21; Cu 2.85 0.22 0.01; Ta -1.92 -0.58 2.24; Ta -0.87 2.09 2.14; Ta 0.35 -2.31 2.23; Cu -2.39 -1.33 -2.20; Cu 2.73 -1.32 -2.21; Cu 0.18 3.03 -2.38; Cu 0.32 -4.10 -0.12; Cu -3.69 -1.96 -0.08; Cu -1.11 -3.52 -2.19; Cu -3.57 2.40 -0.21; Cu -3.65 0.88 -2.28; Cu 1.44 -3.48 -2.31; Ta 2.44 2.99 2.21; Ta 3.66 -1.39 2.18; Cu -1.10 -0.61 -4.30; Cu 0.22 4.47 -0.43; Ta -0.25 -0.09 4.53; Cu 1.41 -0.61 -4.27; Cu -2.38 3.11 -2.35; Cu 3.97 0.87 -2.16; Cu 2.67 3.03 -2.22; Cu 0.18 1.57 -4.36; Cu 4.10 -2.16 -0.26; Ta -2.93 -3.17 2.21; Ta -4.18 1.23 2.14; Cu -2.32 -4.37 -0.11; Cu 0.15 -2.80 -4.30; Cu 2.61 4.47 -0.15; Ta 0.13 4.74 2.10; Ta 0.75 2.55 4.47; Cu -2.35 1.60 -4.36; Ta 2.01 -1.86 4.50; Cu 2.69 1.59 -4.28; Ta -2.53 1.66 4.44; Ta -0.67 -4.92 2.16; Ta -1.27 -2.72 4.51; Ta 3.04 0.78 4.55; Cu -2.38 -2.79 -4.27; Cu -3.62 -0.59 -4.30; Cu 2.70 -2.77 -4.34; Ta -3.55 -0.97 4.51; Cu 3.95 -0.58 -4.30; Cu -1.08 3.79 -4.37; Cu 1.46 5.24 -2.37; Cu 1.46 3.78 -4.38; Ta -1.52 4.28 4.43; Cu 0.17 0.12 -6.39; Cu -2.35 -5.69 -2.30; Cu -1.10 -4.96 -4.35; Cu -4.87 1.61 -4.37; Cu -1.11 -2.06 -6.35; Cu -2.35 0.14 -6.39; Cu 1.42 -2.06 -6.36; Cu 2.67 0.13 -6.34; Cu -1.07 2.33 -6.42; Cu 1.45 2.32 -6.41; Ta 1.37 0.36 6.84; Ta 1.76 5.17 4.44; Ta -1.91 -0.52 6.82; Ta -0.91 2.11 6.77; Ta 0.36 -2.27 6.82; Ta -2.28 -5.35 4.48; Cu -3.63 -2.05 -6.35; Cu 0.17 -4.25 -6.38; Cu -3.60 2.33 -6.41; Cu 3.97 -2.05 -6.38; Ta 2.39 2.99 6.79; Cu 0.20 4.51 -6.41; Ta 3.65 -1.41 6.80; Cu -2.37 -4.25 -6.35; Ta -4.18 1.23 6.76; Ta -2.91 -3.16 6.84; Ta 0.11 4.73 6.76; Cu 2.73 4.52 -6.42; Ta -0.64 -4.90 6.77; Cu 0.16 -1.34 -8.42; Cu -1.08 0.88 -8.47; Cu 1.44 0.87 -8.45; Cu -2.36 -1.31 -8.41; Cu 2.68 -1.34 -8.39; Cu 0.20 3.06 -8.49; Ta -0.28 -0.04 9.13; Cu -1.10 -3.53 -8.39; Cu 1.45 -3.54 -8.42; Cu -3.59 0.88 -8.51; Cu -2.33 3.05 -8.48; Cu 2.72 3.07 -8.48; Ta 0.72 2.58 9.07; Ta 2.02 -1.84 9.09; Ta -2.57 1.67 9.03; Ta -1.26 -2.73 9.15; Ta 3.01 0.78 9.12; Cu -3.64 -3.51 -8.38; Ta -3.59 -0.96 9.07; Cu 1.46 5.24 -8.46; Ta -1.52 4.30 9.04; Cu -2.35 -5.72 -8.42; Cu -1.08 -0.58 -10.47; Ta 1.75 5.18 9.05; Cu 1.46 -0.62 -10.46; Cu 0.19 1.59 -10.56; Ta -2.28 -5.36 9.08; Cu 0.19 -2.84 -10.42; Cu 2.74 1.62 -10.52; Cu -2.37 -2.76 -10.37; Cu -2.33 1.62 -10.64; Cu 3.94 -0.61 -10.38; Cu 2.70 -2.81 -10.46; Cu -3.59 -0.56 -10.60; Cu -1.08 3.78 -10.57; Cu 1.45 3.77 -10.57; Cu -1.23 1.96 11.26; Cu -2.53 -0.22 11.33; Cu -0.13 -0.39 11.64; Cu 1.20 1.76 11.46; Cu -1.09 -5.02 -10.47; Cu 2.29 -0.39 11.44; Cu 0.94 -2.62 11.35; Cu -4.89 1.57 -10.56; Cu -1.50 -2.46 11.66; Cu -0.05 4.16 11.27; Cu -4.03 1.79 11.27; Cu 3.61 -2.41 11.36; Cu 3.68 1.92 11.44; Cu 2.41 3.97 11.34; Cu -2.87 3.97 11.26; Cu 4.78 -0.21 11.49"}, "run_times": ["relaxations with the learned potential PET-MAD, which propose the guest's sites, 3 runs (108 to 138 atoms): 96 to 341 s each on 16 vCPUs (AMD EPYC, Intel Xeon).", "r²SCAN relaxation, 13 runs (108 to 138 atoms): 90 to 751 s each on 8 vCPUs (AMD EPYC, AMD EPYC 9755, Intel Xeon).", "r²SCAN single point, with a search for lower electronic states, in the DFT code, 8 runs (108 to 138 atoms): 354 to 4,821 s each on 16 vCPUs (AMD EPYC, Intel Xeon).", "r²SCAN single point, with a search for lower electronic states, in the DFT code, 2 runs (108 to 138 atoms): 40 to 59 s each on one H200.", "PBEsol stresses of the perfect crystal, for its lattice, in the DFT code (1 atoms): 4 s on 16 vCPUs (AMD EPYC).", "PBEsol single point, with a search for lower electronic states, in the DFT code, 2 runs (108 atoms): 319 to 322 s each on 8 vCPUs (AMD EPYC).", "RPBE stresses of the perfect crystal, for its lattice, in the DFT code (1 atoms): 5 s on 16 vCPUs (AMD EPYC).", "RPBE single point, with a search for lower electronic states, in the DFT code, 2 runs (108 atoms): 349 to 466 s each on 8 vCPUs (AMD EPYC).", "PBEsol single point, with a search for lower electronic states, in the DFT code (138 atoms): 902 s on 16 vCPUs (Intel Xeon).", "PBEsol single point, with a search for lower electronic states, in the DFT code, 4 runs (138 to 139 atoms): 29 to 40 s each on one H100.", "RPBE single point, with a search for lower electronic states, in the DFT code (138 atoms): 1,103 s on 16 vCPUs (Intel Xeon).", "RPBE single point, with a search for lower electronic states, in the DFT code, 3 runs (138 to 139 atoms): 28 to 38 s each on one H100.", "r²SCAN relaxation (138 atoms): 17 s on one H200.", "r²SCAN relaxation, 3 runs (138 to 139 atoms): 281 to 635 s each on 16 vCPUs (AMD EPYC, Intel Xeon).", "r²SCAN relaxation (138 atoms): 19 s on one H100.", "r²SCAN single point, with a search for lower electronic states, in the DFT code, 3 runs (138 to 139 atoms): 87 to 106 s each on one H100.", "RPBE single point, with a search for lower electronic states, in the DFT code (138 atoms): 44 s on one H200."]}